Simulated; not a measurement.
{"formula": "DyRuB2", "space_group": "Pnma", "property": "plasma frequency and Fermi velocity", "method": {"name": "r²SCAN", "program": "Our DFT code and BoltzTraP2 26.3.1", "known_error": "In our tests on 28 metals, its plasma frequencies missed the measured ones by 13% in the median and were mostly too high, most of all in the magnets Fe and FeSn, at 1.7 and 2.6 times the measured."}, "notes": ["BoltzTraP2 interpolated the bands from 3276 irreducible k-points. The sums over the Fermi surface are at 300 K, without spin–orbit coupling. The plasma frequency is Drude's, unscreened. All electrons are taken to have one mean free path λ, which isn't calculated. Correlations that make electrons heavier are left out.", "The remaining notes are on the crystal's structure and ground state.", "Dy is calculated as trivalent, with its 4f electrons held in the core, so their moment and levels are left out. Its PAW file is pslibrary's, regenerated with an added f projector that was set by agreement with VASP."], "structure": {"cell": {"a": 5.878, "b": 5.3, "c": 6.344}, "sites": [["Dy", "4c", 0.0095, 0.25, 0.1631], ["Ru", "4c", 0.1823, 0.25, 0.682], ["B", "8d", 0.1308, 0.5843, 0.4605]], "relaxed_in": "r²SCAN", "starting_structure": "a calculated one from the Materials Project"}, "values": {"plasma_frequency_eV": 2.24, "rms_fermi_velocity_1e5_m_per_s": 1.91, "resistivity_times_mean_free_path_1e-16_ohm_m2": 20.7, "lowest_plasma_frequency_eV": 2.16, "highest_plasma_frequency_eV": 2.34, "resistivity_times_mean_free_path_along_best_axis_1e-16_ohm_m2": 19.7, "resistivity_times_mean_free_path_along_worst_axis_1e-16_ohm_m2": 22.7}, "ground_state": {"method": "r²SCAN", "program": "our DFT code", "energy_above_hull_meV_per_atom": 0, "magnetic_order_without_4f_moments": "none"}, "notes_on_the_results": {"notes": ["The plasma frequency is 2.34 eV along b, 2.22 along a and 2.16 along c, with a root mean square of 2.24. On their own k-mesh, these sums have 0.65 states per eV and atom at the Fermi level.", "The resistivity times λ is 19.7 × 10⁻¹⁶ Ω m² along b, 20.0 along a and 22.7 along c, with a harmonic mean of 20.7."]}, "run_times": {"this_property": ["Our DFT code, r²SCAN single point with band energies, 11 runs (16 atoms, 240 k-points): from 9 s (bands at 84 k-points) to 43 s (bands at 1,092 k-points) on 16 vCPUs (AMD EPYC), summing to 4.2 min.", "BoltzTraP2, band interpolation and Boltzmann transport, 4 runs (16 atoms, 5 bands): from 3 s (84 irreducible k-points) to 12 s (1,216 irreducible k-points) on 4 vCPUs (AMD EPYC), summing to 24 s.", "BoltzTraP2, band interpolation and Boltzmann transport (16 atoms, 5 bands, 3,276 irreducible k-points): 41 s on 32 vCPUs (AMD EPYC).", "Together these used 91 vCPU-minutes."]}}